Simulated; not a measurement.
{"formula": "Co2Ge3S3", "space_group": "R-3", "property": "point defect", "of": {"defect": "Cl on S's site", "site": ["S", "18f", 0.0538, 0.4529, 0.1002]}, "method": {"name": "r²SCAN supercell at one k-point, searched from several starting structures in PBEsol, corrected for its size, and set against HSE06's band edges", "program": "VASP 6.6.1, with our DFT code for the band edges and the permittivity, and pydefect 0.10.1 for the correction", "known_error": "Twenty donors' levels were 0.15 eV from measured ones on average, but the seven deeper than 0.1 eV were 0.4 off and the worst 1.4; formation energies were 0.5 eV off for Schottky and Frenkel pairs, nearly all in halides, and a like calculation of neutral oxygen vacancies was 0.8 eV off."}, "notes": ["Cl₂ is taken as no richer than at 1000 K and 1 bar, and all else is at 0 K.", "Only the nearest neighbours are listed, so longer bonds may be left out. HSE06 may make the gap of a non-magnetic compound of Co far too wide, as it does pyrite's by over 1 eV, so levels may lie nearer one edge or both than is given. The edges' error also passes into the formation energies of charged states, and of those with a shallow or localised carrier."], "caution": "Some of these results are doubtful; see the notes after them.", "structure": {"cell": {"a": 11.304, "c": 13.877}, "sites": [["Co", "6c", 0, 0, 0.2447], ["Co", "18f", 0.0004, 0.4981, 0.7563], ["Ge", "18f", 0.0109, 0.8376, 0.3396], ["Ge", "18f", 0.0602, 0.4557, 0.6057], ["S", "18f", 0.0189, 0.8381, 0.8345], ["S", "18f", 0.0538, 0.4529, 0.1002]], "relaxed_in": "r²SCAN", "starting_structure": "a calculated one from the Materials Project"}, "values": {"host_band_gap_eV": 1.19, "stable_charges": [1, 0], "further_charges_may_be_stable": true, "transition_levels": [{"charges": "+1/0", "above_valence_band_eV": 1.14, "below_conduction_band_eV": 0.05, "kind": "shallow donor"}], "formation_energy_with_fermi_level_at_valence_band_top_eV": {"+1": 0.8, "0": 1.94}, "formation_energy_with_fermi_level_in_mid_gap_eV": 1.39, "growth_for_these_energies": {"favours_the_defect": "most", "chemical_potentials_from_elements_at_0_K_eV": {"Cl": -1.43, "S": -0.97}, "in_equilibrium_with": ["elemental Ge", "solid CoCl₂ from the Materials Project", "solid CoGe (structure by analogy)"]}}, "ground_state": {"method": "r²SCAN", "program": "our DFT code", "energy_above_hull_meV_per_atom": 0, "magnetic_order": "none"}, "notes_on_the_results": {"notes": ["Charges from +1 to −1 were calculated, in a supercell of 64 atoms whose images lie 11.3 Å apart. There, at one mean-value k-point, away from Γ, VASP relaxed eleven defect structures with PBEsol, and then, with r²SCAN, the best at each charge that the defect held. A relaxation stops, often at its first step in the second functional, once it is predicted to gain under 4 meV more in the first or 8 meV in the second, and that gain is counted. One that runs out of steps may have up to 50 meV left. The size correction (after Kumagai and Oba) uses a static permittivity of 22. Of two sites it is on the one that is lowest at a charge of +1, by 0.01 eV in PBEsol. Its other charges were started only there, and on another site its levels may differ.", "Aligned by the mean electrostatic potential, HSE06's valence-band top lies 0.14 eV below r²SCAN's, and its conduction-band bottom 0.33 eV above r²SCAN's, whose gap is 0.72 eV with the supercell's settings. Unless it is said below, a deep level stays put while those edges move, so its depth changes by that edge's shift.", "The level (+1/0) is shallow: no deeper state of its electron was found by a search that began in PBEsol, and a hydrogen-like model with a calculated band mass of 1.7 free-electron masses binds it by roughly 0.048 eV.", "At a charge of +1, it has 2 Co at 2.26 to 2.30 Å and 1 Ge at 2.51 Å, where S had 2 Co at 2.23 to 2.26 Å and 2 Ge at 2.38 to 2.56 Å (of which 1 Ge is now 2.88 Å away).", "This method can miss carriers that trap themselves on low-spin Co in its oxides, so it may miss one on Co here, and a shallow level may in truth be deep. At a charge of −1 the extra electrons spread widely from each of the search's usual starting structures that settled in PBEsol, whose conduction band lies too low. So four distorted starting structures were relaxed again at a k-point where that band lies 0.08 eV higher. None gave a settled structure with those electrons localised in the gap. A DX centre isn't ruled out.", "The remaining notes are on the crystal's structure and ground state.", "At its size, the gap in r²SCAN is typically 20 to 40% too narrow, by our tests, and can be under half the real one."]}, "run_times": {"this_property": ["Our DFT code, r²SCAN single point (32 atoms, 3×3×3 k-mesh): 19 s on 4 vCPUs (Intel Xeon 6975P-C).", "Our DFT code, HSE06 single point with band energies (32 atoms, 32 k-points, bands at 1 k-point): 2.2 min on 32 vCPUs (AMD EPYC).", "Our DFT code, HSE06 single point (32 atoms, 32 k-points): 4.6 min on 16 vCPUs (AMD EPYC).", "Our DFT code, r²SCAN single point with band energies (32 atoms, 54 k-points, bands at 4 k-points): 10 s on 16 vCPUs (AMD EPYC).", "Our DFT code, r²SCAN DFPT Γ-point phonons, permittivity and Born charges with their ground state (32 atoms, 54 k-points, further k-points of its own for the field's response): 10 s on one H100 GPU.", "pydefect, finite-size charge corrections, 10 runs: 1 to 2 s each on 4 vCPUs, summing to 17 s.", "Its runs, timed or not, include those on the perfect crystal, and any on an element, but not those behind its hull of competing phases."]}}